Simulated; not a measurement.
{"formula": "CoNi15Ge4", "space_group": "P4/mmm", "property": "relaxed structure and formation energy", "method": {"name": "r²SCAN", "program": "dft", "known_error": "On magnetic metals in our tests, it missed measured formation enthalpies by 0.08 eV per atom and volumes by 2% on average. Its competing phases and elements may have used any of our builds. Put on one zero, their energies agreed within 0.13 meV per atom in nine of ten, but about one magnetic run in fifty ended in another state."}, "notes": ["A learned potential took the relaxation's first steps, and DFT finished it. No distortion of lower symmetry was looked for, except any that an order of spins or orbitals brings, so the crystal may be unstable against one.", "The hull is built from a list of measured and predicted phases of these elements, in the same method. Most of those were relaxed by a learned potential and then loosely by DFT, which in a few left the potential's cell as it was.", "In our tests the cohesive energies of 22 transition metals missed by 0.4 eV per atom on average, and a compound carries its elements' errors in proportion.", "The states at the Fermi level are averaged over about 0.1 eV.", "A label such as Ni1 counts that element's sites, in the structure's order.", "The formation energy is relative to ferromagnetic fcc Co (lower in r²SCAN than its usual form), ferromagnetic fcc Ni and diamond Ge.", "Our list of phases has no other structure of this formula, so none was compared.", "r²SCAN puts the magnetic metals Cr, Fe and Co too low in energy beside many of their compounds, so one that has been made can seem unstable, most of all where that element is among its competing phases. In our tests, the formation energies of CoSb, Co₂P, Zr₂Co, HfCo₂, FeGe, FeSi and Cr₃Si lay about 0.1 to 0.2 eV per atom above measured ones, but those of Pt's alloys with Cr or Fe (CrPt₃, FePt, FePt₃ and Fe₃Pt) lay about as far below.", "r²SCAN can give a metal moments that are too large, or that the real one lacks, and can choose the wrong order."], "caution": "Some of these results are doubtful; see the notes after them.", "values": {"formation_energy_eV_per_atom": -0.185, "energy_above_hull_meV_per_atom": 13, "cohesive_energy_eV_per_atom": 4.69, "band_gap_eV": 0.0, "states_at_fermi_level_per_eV_per_atom": 0.54, "unenhanced_sommerfeld_coefficient_mJ_per_K2_per_mol_of_atoms": 1.27, "density_g_per_cm3": 9.32, "volume_Å3_per_atom": 10.96, "magnetic_order": "ferromagnetic", "kind_of_order_is_decided_in_this_method": false, "net_moment_μB_per_formula_unit": 5.66, "dimensions_of_bonding": 3, "is_polar": false, "nearest_neighbours_Å": {"Co–Ni": 2.47, "Ni–Ni": 2.47, "Ni–Ge": 2.49}, "neighbours": {"Co": "12 Ni (8 at 2.47 and 4 at 2.49 Å) [cuboctahedron]", "Ni1": "8 Ni at 2.47 Å and 4 Co at 2.49 Å [cuboctahedron]", "Ni2, Ni3, Ni4 and Ni6": "8 Ni at 2.49 to 2.51 Å and 4 Ge at 2.49 to 2.50 Å [cuboctahedron]", "Ni5": "2 Co at 2.47 Å, 8 Ni (2 at 2.47, 4 at 2.49 and 2 at 2.51 Å) and 2 Ge at 2.51 Å [cuboctahedron]", "Ge1 and Ge2": "12 Ni at 2.49 to 2.51 Å [cuboctahedron]"}, "shortest_distances_of_other_pairs_Å": {"Co–Ge": 3.51, "Co–Co": 3.53, "Ge–Ge": 3.53}, "lowest_mixture_of_other_formulas": [{"formula": "Ni3Ge", "space_group": "Pm-3m", "share_of_atoms": 0.8, "formation_energy_eV_per_atom": -0.244, "structure_is_from": "the Materials Project"}, {"formula": "CoNi8", "space_group": "I4/mmm", "share_of_atoms": 0.129, "formation_energy_eV_per_atom": -0.007, "structure_is_from": "Alexandria"}, {"formula": "CoNi", "space_group": "Pmma", "share_of_atoms": 0.071, "formation_energy_eV_per_atom": -0.024, "structure_is_from": "our own calculations"}], "energy_above_that_mixture_meV_per_atom": 13}, "structure": {"cell": {"a": 3.526, "c": 17.631}, "sites": [["Co", "1a", 0, 0, 0], ["Ni", "1c", 0.5, 0.5, 0], ["Ni", "2e", 0, 0.5, 0.5], ["Ni", "2h", 0.5, 0.5, 0.1991], ["Ni", "2h", 0.5, 0.5, 0.3996], ["Ni", "4i", 0, 0.5, 0.0978], ["Ni", "4i", 0, 0.5, 0.2992], ["Ge", "2g", 0, 0, 0.199], ["Ge", "2g", 0, 0, 0.3996]], "relaxed_in": "r²SCAN", "before_relaxation": {"source": "a calculated one from the Alexandria database", "space_group": "P4/mmm", "cell": {"a": 3.569, "c": 17.816}, "sites": [["Co", "1a", 0, 0, 0], ["Ni", "1c", 0.5, 0.5, 0], ["Ni", "2e", 0, 0.5, 0.5], ["Ni", "2h", 0.5, 0.5, 0.1987], ["Ni", "2h", 0.5, 0.5, 0.3996], ["Ni", "4i", 0, 0.5, 0.0968], ["Ni", "4i", 0, 0.5, 0.2989], ["Ge", "2g", 0, 0, 0.1983], ["Ge", "2g", 0, 0, 0.3996]]}}, "notes_on_the_results": {"notes": ["The relaxed crystal is itself among the listed phases, one from Alexandria.", "The magnetic order is undecided, since the lowest states are too close to rank with confidence."]}, "run_times": {"relaxation_and_ground_state": ["The learned potential PET-OMat, first guess at the structure, which DFT may not use (20 atoms): 7 s on 4 vCPUs (AMD EPYC).", "r²SCAN single point, 6 runs (20 atoms): from 24 s (144 k-points, light settings) to 2.1 min (144 k-points, spin-polarised, light settings) on 4 vCPUs (Intel Xeon), summing to 5.2 min.", "r²SCAN single point, 12 runs (spin-polarised): from 14 s (20 atoms, 196 k-points, light settings) to 5.8 min (40 atoms, 484 k-points) on 16 vCPUs, summing to 19 min.", "r²SCAN relaxation (20 atoms, 256 k-points, spin-polarised, 5 steps): 59 s on 16 vCPUs (Intel Xeon).", "r²SCAN single point, 4 runs (spin-polarised, light settings): from 53 s (40 atoms, 72 k-points) to 8.9 min (80 atoms, 49 k-points) on 16 vCPUs, summing to 16 min.", "r²SCAN single point with band energies (20 atoms, 968 k-points, bands at 130 k-points, spin-polarised): 59 s on 16 vCPUs (AMD EPYC).", "Together these used 10 vCPU-hours."]}}